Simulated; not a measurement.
{"formula": "La3Rh4In2", "space_group": "C2/m", "property": "optical response and colour of a metal", "method": {"name": "r²SCAN", "program": "dft", "known_error": "In our tests on 21 metals, its reflectance near 633 nm missed the measured one by 4 percentage points in the median, but by 19 to 28 in copper, TiN and AuAl₂, and in an earlier test by 38 in VN."}, "notes": ["The spectrum is that of independent particles, without local fields or spin–orbit coupling. The free electrons' damping isn't calculated, but taken as 0.1 eV. The transitions between bands are smeared by 0.1 eV, and their lifetimes, which would smooth peaks and dips, are left out.", "A reflectance is a flat surface's at normal incidence, and the colour is that of its mirror reflection in daylight. They and ε are means over polarisations. The film is free-standing and has that mean ε, and the sunlight is AM1.5G. The sphere is far smaller than the wavelength, and a value for a range is a mean over photon energy.", "r²SCAN misplaces the f levels of La, so the transitions from or to them are unreliable.", "The lowest plasmon is taken as the first energy at which ε₁ rises through zero with an ε₂ under 2, or under 5 if that zero is sharp. The strongest peak of energy loss can lie far higher. Over 8 eV ε₁ often grazes zero, so the plasmon can be many eV wide, and another zero could have counted. Its energy hasn't been tested against measurement."], "values": {"unscreened_plasma_energy_of_free_electrons_eV": 3.37, "least_unscreened_plasma_energy_over_polarisations_eV": 2.43, "polarisation_of_plasmon_and_onset": "in the direction in which the crystal conducts best", "lowest_plasmon_eV": 11.33, "interband_onset_eV": null, "reflectance_percent": {"450 nm": 51, "550 nm": 52, "633 nm": 52, "650 nm": 53}, "permittivity_at_633_nm": {"ε1": 1.2, "ε2": 18}, "interband_ε2": {"0.5 eV": 55, "0.75 eV": 38, "1 eV": 31, "1.25 eV": 26, "1.5 eV": 22, "2 eV": 18, "3 eV": 14, "5 eV": 6.4}, "colour_CIELAB": {"L*": 77, "a*": -1, "b*": 1, "C*": 1}, "sunlight_absorbed_by_an_opaque_piece_percent": 43, "daylight_through_a_10_nm_film_percent": 25, "width_of_hyperbolic_range_eV": 0.0, "absorption_of_a_small_sphere_in_water_um2_per_um3": {"400 to 700 nm": 15, "700 to 1350 nm": 5.6}, "mean_interband_ε2_from_800_to_2500_nm": 33}, "structure": {"cell": {"a": 10.322, "b": 4.512, "c": 8.826, "beta": 94.78}, "sites": [["La", "2a", 0, 0, 0], ["La", "4i", 0.3731, 0, 0.6178], ["Rh", "4i", 0.0884, 0, 0.6297], ["Rh", "4i", 0.2824, 0, 0.9082], ["In", "4i", 0.3222, 0, 0.2158]], "relaxed_in": "r²SCAN", "starting_structure": "a calculated one from the Open Quantum Materials Database"}, "ground_state": {"method": "r²SCAN", "program": "dft", "energy_above_hull_meV_per_atom": 61, "magnetic_order": "none"}, "notes_on_the_results": {"notes": ["The free electrons' plasma energy is 3.37 eV (4.2 along b, 3.2 at 8° from c and 2.4 nearly perpendicular to the bc plane). The plasmon is given for light polarised in the direction in which the crystal conducts best. That polarisation's ε₁ first rises through zero at 2.07 eV, but with an ε₂ of 15 that is too damped to count as a plasmon. The lowest zero that is sharp, or has little loss, is the plasmon at 11.33 eV.", "For light polarised in the direction in which the crystal conducts best, the ε₂ of the transitions between bands is already over 1 at 0.3 eV, the lowest energy that is looked at, so no onset is given. A clear window, in which it stays under 1 just above the plasmon, is looked for only where the plasmon lies under 5 eV.", "At 633 nm, by axis, ε is −2.2 + 20i at 21° from c, −2.0 + 15i along b and 7.8 + 20i at 17° from a. Depending on the polarisation, the reflectance runs from 49 to 56%, a contrast of 7 points.", "The absorption of a small sphere of it in water has no strong, clear peak between 0.5 and 5 eV, but rises to 83 μm² per μm³ by 5 eV. The sphere's plasmon needs ε₁ near −3.5 and a small ε₂.", "From 0.77 eV to 3.33 eV, ε₁ is negative for one polarisation and positive for another. But to count as hyperbolic it has to be larger in size than ε₂ in both, and no such range is 0.05 eV wide. Within that stretch it comes nearest at 1.54 eV, where ε is −7.3 + 19i along b and 7.2 + 19i at 12° from a."]}, "run_times": {"this_property": ["r²SCAN single point with independent-particle optics (9 atoms, 300 k-points, 179 bands, k·p interpolation between the k-points): 1.8 min on 4 vCPUs (AMD EPYC)."]}}